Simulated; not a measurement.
{"formula": "Y4PdGa12", "space_group": "Im-3m", "property": "surface energy and work function", "of": {"face": "(1 1 0)", "terminations": ["2 Ga, with Y2Ga2 at 1.23 Å beneath it as cut", "2 Ga, with Y2PdGa2 at 1.52 Å beneath it as cut"]}, "method": {"name": "r²SCAN on a slab", "program": "dft", "known_error": "In our r²SCAN tests, work functions were 0.2 eV too low on average and up to 0.7 (37 faces of 16 crystals), and five elements' mean surface energies within 21% of measurement; compounds' are untested."}, "notes": ["The surface stress is rough: in our test on one face of a metal, it went from 0.8 to 1.9 N/m with the mesh and the thickness.", "The cut breaks 23.0 Y–Ga (3.03 to 3.06 Å), 15.4 Ga–Ga (2.76 to 3.03 Å) and 3.8 Pd–Ga (2.55 Å) bonds per nm², for the two new faces together.", "The slab's two sides differ, so its energy and stress are their means, and any pair of numbers is in the order of the terminations.", "The slab is bare and stoichiometric. A learned potential (PET-OMat) chose its cut and starting positions, from which r²SCAN relaxed it, with its middle held. A reconstruction may have been missed, and no other thickness was tried."], "structure": {"cell": {"a": 8.581}, "sites": [["Y", "8c", 0.25, 0.25, 0.25], ["Pd", "2a", 0, 0, 0], ["Ga", "12d", 0.25, 0, 0.5], ["Ga", "12e", 0.2977, 0, 0]], "relaxed_in": "r²SCAN", "starting_structure": "a calculated one from the Materials Project", "slab": {"atoms": 34, "thickness_A": 12.1, "surface_cell": {"a": 7.43, "b": 7.43, "gamma": 109.5}}}, "values": {"mean_surface_energy_J_per_m2": 1.11, "work_function_eV": [4.0, 4.32], "mean_tensile_surface_stress_averaged_over_directions_N_per_m": 0.6, "outer_atoms_move_out_from_slab_middle_A": [{"Ga": -0.18}, {"Ga": -0.27}]}, "ground_state": {"method": "r²SCAN", "program": "dft", "energy_above_hull_meV_per_atom": 0, "magnetic_order": "none"}, "notes_on_the_results": {"notes": ["Another cut of this face gives 1.16 J/m², as the mean of its two sides."]}, "run_times": {"this_property": ["The learned potential PET-OMat, first guess at the structure, which DFT may not use (17 atoms): 8 s on 4 vCPUs (Intel Xeon).", "The learned potential PET-OMat, screening and relaxations of candidate slabs, 4 runs: from 81 s (at most 155 atoms, 1 face) to 3.4 min (at most 112 atoms, 7 faces) on 16 vCPUs (AMD EPYC), summing to 7.9 min.", "r²SCAN relaxation in a fixed cell, 5 runs (cell with vacuum): from 49 s (34 atoms, 25 k-points, 5 steps) to 5.7 min (102 atoms, 15 k-points, 5 steps) on 16 vCPUs, summing to 13 min.", "r²SCAN single point, 10 runs: from 39 s (17 atoms, 704 k-points) to 7.1 min (102 atoms, 28 k-points, cell with vacuum) on 16 vCPUs (AMD EPYC), summing to 19 min.", "Together these used 11 vCPU-hours.", "These runs were for 5 cuts of its faces together."]}}